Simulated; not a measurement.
{"formula": "VI2", "space_group": "P-3m1", "property": "refractive index and optical absorption", "method": {"name": "r²SCAN+U+rVV10 by independent particles, moved to HSE06's gap, without excitons, local fields, phonons or spin–orbit coupling", "program": "dft", "known_error": "We have no test on magnets, and in our tests on 54 other crystals with direct gaps over 1.2 eV, it missed the refractive index measured below the gap by 3% on average."}, "notes": ["Spin–orbit coupling, which is left out, narrows the band gap by an estimated 0.05 eV, and may move the onsets by as much.", "The onsets share the error of HSE06's gap. In our tests on 44 magnetic insulators of 3d metals, HSE06 missed the measured gap, mostly an edge of absorption, by 0.7 eV on average, and was usually too wide.", "The remaining notes are on the crystal's structure and ground state.", "In our tests on five chlorides and bromides, the gap in r²SCAN with a U was up to 1.5 eV too narrow.", "r²SCAN+U+rVV10 can choose the wrong magnetic order, or give one to a crystal that really has none."], "caution": "Some of these results are doubtful; see the notes after them.", "structure": {"cell": {"a": 4.085, "c": 6.762}, "sites": [["V", "1a", 0, 0, 0], ["I", "2d", "1/3", "2/3", 0.2397]], "relaxed_in": "r²SCAN+U+rVV10 (U = 1 eV on V)", "starting_structure": "a calculated one from the Materials Project"}, "values": {"refractive_index_at_long_wavelengths": 2.15, "electronic_permittivity": 4.6, "refractive_index_at_589_nm": 2.22, "refractive_index_at_589_nm_by_polarisation": {"across c": 2.25, "along c": 2.16}, "birefringence_at_long_wavelengths": 0.077, "birefringence_at_589_nm": 0.092, "abbe_number": 21, "onset_of_direct_absorption_at_1_per_μm_eV": 3.8, "onset_above_band_gap_eV": 0.08, "onset_of_direct_absorption_at_10_per_μm_eV": 3.98, "direct_absorption_at_589_nm_per_μm": 0, "efficiency_of_an_ideal_solar_cell_0.5_μm_thick_by_direct_absorption_percent": 0.2}, "ground_state": {"method": "r²SCAN+U+rVV10", "program": "dft", "energy_above_hull_meV_per_atom": 0, "magnetic_order": "antiferromagnetic", "kind_of_order_is_decided_in_this_method": false}, "notes_on_the_results": {"notes": ["Every transition is moved up by 0.94 eV, which makes the least direct gap 3.80 eV, as in HSE06. The band gap in HSE06 is 3.72 eV, and without phonons nothing is absorbed between the two.", "The transition across r²SCAN+U+rVV10's least direct gap is weak: its Kane energy 2|p|²/m is 0.19 eV, as a mean over polarisations (0.14 across c and 0.27 along c). The first transition at that point whose mean Kane energy is 1 eV or more lies 1.57 eV higher.", "The polarisations' onsets lie close together: their spread, from where one reaches 1 per μm to where all do, is 0.07 eV.", "Up to 11 eV, the mean ε₂, smoothed, has peaks of 1.5 at 4.1 eV, 6.8 at 6.5 eV, 6.0 at 7.5 eV and 7.8 at 8.9 eV.", "In a magnet one shift for all transitions is crude, and those within an ion's own shell, which colour many such crystals, are missing. Its magnetic order, with its orbitals, has less symmetry than the given structure, and so adds to any difference between polarisations. Domains, or warmth, would average that part out. Local fields would lower the index and the absorption most for light polarised perpendicular to its layers. In our tests on four layered semiconductors, that index less the one within the layers was 0.2 to 0.6 too high, so a large birefringence may be half the real one, and a small one many times too small or of the wrong sign. If p, d or f levels of I form a band edge, spin–orbit coupling mixes them, which can brighten a weak or forbidden transition, though not one that parity forbids.", "The order of its spins splits polarisations that the given structure makes alike, so the spread of the onsets is unsure, and the birefringence may owe something to that order.", "The remaining notes are on the crystal's structure and ground state.", "In its magnetic order, a distortion strains the crystal by up to 0.5% and shifts atoms by up to 0.02 Å, which is averaged out in the structure that is given."]}, "run_times": {"this_property": ["HSE06 single point with band energies (12 atoms, 30 k-points, bands at 12 k-points, spin-polarised): 96 s on 16 vCPUs (AMD EPYC).", "r²SCAN+U+rVV10 single point with independent-particle optics, 2 runs (12 atoms, 144 k-points, spin-polarised): 50 s (1 k-point for the optics, 48 empty bands) and 30 min (88 empty bands) on 16 vCPUs (AMD EPYC).", "Together these used 8.5 vCPU-hours."]}}